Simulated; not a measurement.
{"formula": "Mg2MnO4", "space_group": "Cmmm", "property": "effective masses", "method": {"name": "r²SCAN+U without spin–orbit coupling or phonons, as the bare bands' conductivity masses, averaged over each edge's carriers at 300 K", "program": "The DFT code and BoltzTraP2 26.3.1"}, "notes": ["A carrier's mass is the harmonic mean over directions.", "The distance to the next band is the least at one k-point, among the states within 0.1 eV of the edge.", "The moments are held in their order, which a real crystal may have lost at 300 K. Another order, even of nearly the same energy, can halve or double a heavy mass.", "These masses can depend strongly on the U, and with the same U two codes differed by a quarter in one of our tests. Real carriers in such a crystal may hop as small polarons, which are left out.", "The remaining notes are on the crystal's structure and ground state.", "In our tests on oxides, the gap in r²SCAN with a U missed measured ones by 0.5 eV on average, and was about as often too wide as too narrow.", "r²SCAN+U can choose the wrong magnetic order, or give one to a crystal that really has none."], "caution": "Some of these results are doubtful; see the notes after them.", "values": {"electron_mass_mₑ": 1.9, "electron_masses_by_direction_mₑ": {"along c": 1.0, "along a": 2.1, "along b": 11}, "electron_density_of_states_mass_mₑ": 3.5, "effective_density_of_conduction_states_at_300_K_per_cm3": 1.7e+20, "distance_to_the_next_conduction_band_of_its_spin_eV": 0.53, "hole_mass_mₑ": 4.8, "hole_masses_by_direction_mₑ": {"along c": 3.3, "along b": 5.4, "along a": 7.6}, "hole_density_of_states_mass_mₑ": 10, "effective_density_of_valence_states_at_300_K_per_cm3": 8e+20, "distance_to_the_next_valence_band_of_its_spin_eV": 0.0}, "structure": {"cell": {"a": 5.943, "b": 8.339, "c": 2.906}, "sites": [["Mg", "4e", 0.25, 0.25, 0], ["Mn", "2c", 0.5, 0, 0.5], ["O", "4g", 0.289, 0, 0], ["O", "4j", 0, 0.2723, 0.5]], "relaxed_in": "r²SCAN+U (U = 1.7 eV on Mn)", "starting_structure": "a calculated one from the Alexandria database"}, "ground_state": {"method": "r²SCAN+U", "program": "dft", "energy_above_hull_meV_per_atom": 9, "magnetic_order": "antiferromagnetic"}, "notes_on_the_results": {"notes": ["The magnetic cell is twice as large as the crystal's primitive cell. That folds the bands, so the next band can be the same one, brought from another wavevector.", "The remaining notes are on the crystal's structure and ground state.", "The crystal lies 9 meV per atom above another structure of this formula, one built by analogy with a form of Mg₂TiO₄, in space group P4_122."], "on_the_method": {"known_error": "We have no test on magnets or on bands as narrow as its holes', whose masses depend strongly on the functional and the U, and whose real carriers often hop as small polarons."}}, "run_times": {"this_property": ["r²SCAN+U single point with band energies, 7 runs (14 atoms, 270 k-points, spin-polarised): from 7 s (bands at 2 k-points) to 22 s (bands at 320 k-points) on 16 vCPUs (AMD EPYC), summing to 97 s.", "BoltzTraP2, band interpolation and Boltzmann transport (14 atoms, 16 bands, 602 irreducible k-points): 56 s on 4 vCPUs (Intel Xeon).", "Together these used 30 vCPU-minutes."]}}